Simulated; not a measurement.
{"formula": "LaCuO3", "space_group": "Pm-3m", "property": "surface energy and band edges", "of": {"face": "(2 2 1)", "terminations": ["Cu0.5O0.5 (out of CuO2), with half a plane of LaO at 0.64 Å, CuO1.5 (out of CuO2) at 1.28 Å and LaO at 1.92 Å beneath it as cut", "0.5 O (out of CuO2), with half a plane of LaO at 0.64 Å, Cu0.5O1.5 (out of CuO2) at 1.28 Å and LaO at 1.92 Å beneath it as cut"]}, "method": {"name": "r²SCAN on a slab", "program": "dft", "known_error": "We haven't tested such a face's values against measurement."}, "notes": ["Those differ slightly, which adds to the error of any difference between the runs, and can by itself fail a check.", "The slab was started in the crystal's magnetic order, and no other was tried at the face.", "The surface stress is rough: in our test on one face of a metal, it went from 0.8 to 1.9 N/m with the mesh and the thickness.", "The moments are sizes, for each element's outermost atoms, however deep those lie. Each is within a sphere whose radius is about 0.4 of its atom's shortest bond, so a change in that bond at the face changes the value by that alone.", "The cut isn't flat, but goes round some atoms.", "The cut breaks 27.1 La–O (2.72 Å) and 11.3 Cu–O (1.92 Å) bonds per nm², for the two new faces together.", "The slab's two sides differ, so its energy and stress are their means, and any pair of numbers is in the order of the terminations.", "The slab's atoms weren't shaken in DFT, so any distortion that orders the orbitals at the face may have been missed. In our tests with a U on six faces whose ions have a choice of orbitals, shaking lowered two surface energies, by 12 and 23%.", "The slab is bare and stoichiometric. A learned potential (PET-OMat) chose its cut and starting positions, from which r²SCAN relaxed it, with its middle held. A reconstruction may have been missed.", "The remaining notes are on the crystal's structure and ground state.", "A real form can lie above another if it is made at high pressure or temperature. DFT can also misrank two forms, as r²SCAN puts rutile above anatase, and hcp Co above bcc.", "r²SCAN can choose the wrong magnetic order, or give one to a crystal that really has none."], "caution": "Some of these results are doubtful; see the notes after them.", "structure": {"cell": {"a": 3.841}, "sites": [["La", "1a", 0, 0, 0], ["Cu", "1b", 0.5, 0.5, 0.5], ["O", "3c", 0, 0.5, 0.5]], "relaxed_in": "r²SCAN", "starting_structure": "a measured one from the Crystallography Open Database", "slab": {"atoms": 120, "thickness_A": 15.4, "surface_cell": {"a": 5.43, "b": 16.3, "gamma": 90.0}}}, "values": {"mean_surface_energy_J_per_m2": null, "ionisation_energy_eV": null, "electron_affinity_eV": null, "mean_tensile_surface_stress_averaged_over_directions_N_per_m": 0.5, "outer_atoms_move_out_from_slab_middle_A": [{"Cu": -0.4, "O": -0.23}, {"O": -0.34}], "moment_within_spheres_of_topmost_atoms_μB": [{"Cu": 0.39}, {"Cu": 0.02}], "their_moment_within_spheres_in_the_crystal_μB": [{"Cu": 0.67}, {"Cu": 0.67}]}, "ground_state": {"method": "r²SCAN", "program": "dft", "energy_above_hull_meV_per_atom": 18, "magnetic_order": "antiferromagnetic"}, "notes_on_the_results": {"notes": ["Relaxed in a learned potential, the crystal would itself distort in this face's cell. That may have lowered the surface energy by up to 0.17 J/m², so it isn't given as a value. The slab's free planes may have distorted too, so its other values are less sure.", "Once relaxed, the slab seems to have an electric field inside, which tilts its levels from one face to the other. So its levels are unreliable, and aren't given as values.", "Relaxing moves O atoms by up to 1.0 Å, so the values are of a face that has rearranged, and may no longer end as it was cut.", "The surface energy isn't converged with thickness, or else the two slabs' spins or orbitals are in different states: a thinner slab gives 1.56 J/m².", "The slab has no gap. That may be because its faces have states of their own or charge passes between them, but also because its d or f electrons have filled other orbitals than in the crystal, so all its values are doubtful.", "The surface stress isn't converged with thickness: a thinner slab gives 1.2 N/m.", "Another cut of this face, which the learned potential puts about as low or lower, wasn't calculated to the end or failed a check.", "The remaining notes are on the crystal's structure and ground state.", "The crystal's relaxation began in space group P4/mmm with 5 atoms in the primitive cell, and ended within 0.03 Å of the higher symmetry of space group Pm-3m.", "The crystal lies 18 meV per atom above another structure of this formula, a measured one (COD 1551940) in space group R-3c.", "Without a U, the gap in r²SCAN of a compound with moments on an open d shell can be several times too narrow."]}, "run_times": {"this_property": ["The learned potential PET-OMat, first guess at the structure, which DFT may not use (10 atoms): 6 s on 4 vCPUs (AMD EPYC).", "The learned potential PET-OMat, screening and relaxations of candidate slabs, 2 runs (at most 96 atoms): 71 s (1 face) and 3.2 min (7 faces) on 16 vCPUs (AMD EPYC).", "r²SCAN single point, 5 runs (spin-polarised): from 26 s (10 atoms, 324 k-points) to 8.0 min (120 atoms, 12 k-points, cell with vacuum) on 16 vCPUs (AMD EPYC), summing to 15 min.", "r²SCAN single point, 4 runs (40 k-points, spin-polarised, cell with vacuum): from 5.7 min (80 atoms) to 9.6 min (120 atoms) on 32 vCPUs (AMD EPYC), summing to 31 min.", "r²SCAN single point (120 atoms, 40 k-points, spin-polarised, cell with vacuum): 1.8 h on 32 vCPUs (Intel Xeon).", "r²SCAN relaxation in a fixed cell, 4 runs (80 atoms, spin-polarised, cell with vacuum): from 5.0 min (10 k-points, 7 steps) to 8.7 min (21 k-points, 5 steps) on 16 vCPUs (AMD EPYC), summing to 24 min.", "r²SCAN relaxation in a fixed cell, 2 runs (120 atoms, 21 k-points, spin-polarised, cell with vacuum): 11 min (7 steps) and 15 min (10 steps) on 32 vCPUs (AMD EPYC).", "r²SCAN relaxation in a fixed cell (80 atoms, 21 k-points, spin-polarised, cell with vacuum, 4 steps): 56 min on 16 vCPUs (AMD EPYC).", "HSE06 single point with band energies (10 atoms, 75 k-points, bands at 3 k-points, spin-polarised): 19 s on 16 vCPUs (AMD EPYC).", "r²SCAN single point with band energies, 2 runs (10 atoms, bands at 1 k-point, spin-polarised): 7 s (75 k-points) and 9 s (6×6×6 k-mesh) on 4 vCPUs (AMD EPYC).", "r²SCAN single point with band energies (120 atoms, 40 k-points, bands at 22 k-points, spin-polarised, cell with vacuum): 14 min on 32 vCPUs (AMD EPYC).", "HSE06 single point, with its SCF unconverged, 3 runs (80 atoms, 8 k-points, spin-polarised, cell with vacuum): 22 to 54 min each on 32 vCPUs (AMD EPYC), summing to 1.7 h.", "HSE06 single point, unfinished (80 atoms, 8 k-points, spin-polarised, cell with vacuum): 5.0 h on 32 vCPUs (AMD EPYC).", "Together these used 337 vCPU-hours.", "These runs were for 2 cuts of its faces together."]}}